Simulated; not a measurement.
{"formula": "FeRhIr", "space_group": "I4mm", "property": "magnetic ground state among collinear orders", "method": {"name": "r²SCAN", "program": "dft", "known_error": "On metals of V to Ni other than oxides and halides in our tests, it told rightly whether a magnet has a net moment or is an antiferromagnet in 82 of 96, made strong magnets' net moments 14% too large on average, and gave moments to 13 of 22 that have no magnetic order. Its competing phases and elements may have used any of our builds. Put on one zero, their energies agreed within 0.13 meV per atom in nine of ten, but about one magnetic run in fifty ended in another state."}, "notes": ["The moments are spins alone, and a site's is that within a sphere whose radius is about 0.4 of its atom's shortest bond.", "The values with spin–orbit coupling rest on a further run, with no atom moved and the spins started along c. All the others leave it out.", "r²SCAN puts the magnetic metals Cr, Fe and Co too low in energy beside many of their compounds, so one that has been made can seem unstable, most of all where that element is among its competing phases.", "Plain r²SCAN's moments in the antiferromagnetic metals that we tested were about right where the measured ones are large, but 1 to 2 μB too high where those are about 2 μB or less. Plain r²SCAN also gives moments, small or large, to many metals that have no magnetic order."], "caution": "Some of these results are doubtful; see the notes after them.", "values": {"magnetic_order": "antiferromagnetic", "kind_of_order_is_decided_in_this_method": true, "net_moment_μB_per_formula_unit": 0.0, "site_moments_μB": {"Fe": [3.08, -3.08], "Rh": [0.11, -0.11], "Ir": [0.06, -0.06]}, "with_spin_orbit": {"sizes_of_spin_moments_μB": {"Fe": 3.07}}, "without_it_on_the_same_k_points": {"sizes_of_spin_moments_μB": {"Fe": 3.08}}, "list_of_orders": [{"order": "the ground state's order (spins opposed in all of the Fe–Fe pairs at 2.70 Å and half at 5.87 Å)", "energy_meV_per_magnetic_atom": -97}, {"order": "spins opposed in half of the Fe–Fe pairs at 2.70 Å and 1/4 at 5.87 Å", "energy_meV_per_magnetic_atom": -73}, {"order": "spins opposed in 3/4 of the Fe–Fe pairs at 2.70 Å and half at 5.87 Å", "energy_meV_per_magnetic_atom": -62}, {"order": "spins opposed in none of the Fe–Fe pairs at 2.70 Å and all at 5.87 Å", "energy_meV_per_magnetic_atom": -36}, {"order": "parallel spins", "energy_meV_per_magnetic_atom": 0}]}, "structure": {"cell": {"a": 2.721, "c": 10.856}, "sites": [["Fe", "2a", 0, 0, 0], ["Rh", "2a", 0, 0, 0.337], ["Ir", "2a", 0, 0, 0.6595]], "relaxed_in": "r²SCAN", "starting_structure": "a calculated one from the Alexandria database"}, "ground_state": {"method": "r²SCAN", "program": "dft", "energy_above_hull_meV_per_atom": 84}, "notes_on_the_results": {"notes": ["By their coarse meshes of k-points, the list's energies can be several meV off.", "Spins are opposed in all of the Fe–Fe pairs at 2.72 Å and in none at 3.85 Å. The spins form alternating (110) layers, 1.9 Å apart.", "This is the lowest state found from eight collinear starts. The list's distances and energies, per Fe, are from rougher runs with fewer k-points, on the structure relaxed from parallel spins. With the two compared states relaxed and with the full k-points, this state lies 126 meV per Fe below parallel spins. The list leaves out further states, from −26 up."]}}